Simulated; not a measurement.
{"formula": "GeO2", "space_group": "I4/m", "property": "band gap under pressure", "method": {"name": "r²SCAN, from cells of slightly less and more volume with the shape and atoms relaxed, at 0 K", "program": "dft", "known_error": "In our tests of r²SCAN on nine mostly stiff crystals without moments, the gap's dE/d ln V was on average 1.0 eV from the measured one and its dE/dP 7 meV per GPa, though a soft crystal's error per GPa can be many times that."}, "notes": ["The remaining notes are on the crystal's structure and ground state.", "The gap in r²SCAN is typically 20 to 30% too narrow, by our tests."], "caution": "Some of these results are doubtful; see the notes after them.", "structure": {"cell": {"a": 9.753, "c": 2.864}, "sites": [["Ge", "8h", 0.1493, 0.331, 0], ["O", "8h", 0.0422, 0.6617, 0], ["O", "8h", 0.2949, 0.6543, 0]], "relaxed_in": "r²SCAN", "starting_structure": "a calculated one from the Open Quantum Materials Database"}, "values": {"gap_slope_with_pressure_meV_per_GPa": null, "gap_slope_with_log_volume_eV": null, "least_direct_gap_slope_with_log_volume_eV": -8.54, "hydrostatic_bulk_modulus_GPa": 142}, "measured": ["Measured on GeO2 (rutile structure, P42/mnm): bulk modulus 257.6 GPa (298 K, adiabatic).", "Measured on GeO2 (rutile, P42/mnm): bulk modulus 257.6 GPa (ultrasonics).", "Measured on GeO2 (rutile, P42/mnm): bulk modulus 265 GPa (single crystal, isothermal, K' assumed 4, diamond anvil cell XRD)."], "ground_state": {"method": "r²SCAN", "program": "dft", "energy_above_hull_meV_per_atom": 67, "band_gap_eV": 3.8, "magnetic_order": "none"}, "notes_on_the_results": {"notes": ["With 2% less and more volume (steps of 0.02 in ln V), and the shape and atoms relaxed, the pressure changes by +2.97 and −2.71 GPa, which is a bulk modulus of 142 GPa. Each 1% of volume changes a by 0.43% and c by 0.15%.", "The r²SCAN gap changes by +172 meV when squeezed and by −199 meV when stretched. Those make no single slope, as the top of the valence bands moves to another k-point when stretched. The squeezed side alone gives a dE/d ln V of −8.62 eV and the stretched side −9.93, and neither counts as a result.", "The least direct gap changes by +172 meV when squeezed and by −169 meV when stretched, so its dE/d ln V is −8.54 eV and its dE/dP is 60.2 meV per GPa.", "The remaining notes are on the crystal's structure and ground state.", "The crystal lies 67 meV per atom above another structure of this formula, one from the Materials Project in space group P4_2/mnm."]}, "run_times": {"this_property": ["r²SCAN relaxation in a fixed cell, 5 runs (12 atoms, 324 k-points): from 9 s (2 steps) to 14 s (5 steps) on 16 vCPUs (Intel Xeon), summing to 61 s.", "r²SCAN single point with band energies, 3 runs (12 atoms, 81 k-points): from 10 s (bands at 48 k-points) to 11 s (bands at 47 k-points) on 4 vCPUs, summing to 32 s.", "Together these used 18 vCPU-minutes."]}}